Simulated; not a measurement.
{"property": "XPS core-level shifts at a defect", "host": "litharge-type SnO", "formula": "SnO", "space_group": "P4/nmm", "defect": "a vacancy of Sn", "symbol": "v_Sn(-2)", "charge": -2, "series": ["Core-level shifts of the host's atoms around native defects in litharge-type SnO"], "method": "Every value is calculated by DFT, and not measured, in the plane-wave PAW program VASP 6.6.1. The cell has 120 sites, on a lattice from r²SCAN in our DFT code, with one mean-value k-point, a cutoff of 410 eV and the PAW files O and Sn_d. The start is the lowest state of this charge in an earlier search of many sites, shapes and spins, in r²SCAN and HSE06. Its relaxation is in the meta-GGA r²SCAN, as a closed shell. That state's bonds, charges and core levels are used to choose at most three atoms, within 5.5 Å of the defect. On that structure, r²SCAN, the screened hybrid HSE06 and the GGA PBEsol give each one's binding energy as the difference of two total energies (ΔSCF), without and with a whole core hole. Its electron leaves the cell, the valence electrons relax, and the atoms and the other core electrons are held. The hole has no spin, and there is no spin–orbit coupling. Such an energy holds a constant of the PAW file, so only its shift is given, from a reference in the same supercell. Our own code aligns each cell with the perfect one by its far atoms' core levels, and takes out the potential of a charged defect's images, as Kumagai and Oba's point charges (Phys. Rev. B 89, 195205) in the crystal's calculated static permittivity. Bader charges are from critic2, with the smooth valence density summed in the whole density's basins, so they can differ from all-electron ones. The warm-ups start from neutral atoms' density, which in a charged cell draws a harmless warning from VASP's mixer (BRMIX).", "definitions": "A positive shift is to a higher binding energy. It's that between two peaks of one sample, with one Fermi level, in the limit of few defects. A defect that moves the Fermi level also moves all the peaks together, which isn't counted. A charged defect's own potential is counted, with no screening by free carriers or by a nearby defect of the other sign. The initial-state part is from the Kohn–Sham core level in the ground state, and the screening part is the rest, which is negative where the electrons screen the hole better than at the reference. The final state is the one that an SCF with a closed shell reached, and there are no satellites, widths or intensities. Few atoms lie beside a dilute defect, so a shift doesn't show that its peak could be seen. A small v is a vacancy.", "lab_check": "This method missed its lab check, whose mark was a mean miss of 25%. On 36 shifts of a host's atom with one or two known bonds changed, r²SCAN's mean miss was 0.63 eV, or 56% of the measured shifts' mean size (59% in HSE06 and 52% in PBEsol). Of the 34 that were measured at 0.3 eV or more, it gave 33 the right sign and 1 almost no shift, but it gave the smaller shift of Si–H in silicon the wrong sign. All are lines of O, C, Si, Ge or As, so no metal's line was checked, and none was measured at a lone defect in a bulk crystal. They are of the same bond at a surface, at an interface or in a film, where its strain, screening and charge differ. Our shift was too large in 13 of the 14 where our defect was charged (mostly O–H), and too small in 15 of the 22 where it was neutral. On 6 shifts between two forms of a guest, mostly in heavily doped or implanted samples, r²SCAN's mean miss was 2.55 eV (89%), with every sign right. Most of that miss is from two shifts in SiO₂ between forms of opposite charge, which it made about 2.5 times too large.", "known_error": "In our tests in r²SCAN, a cell about twice as large moved 35 shifts at 16 charged defects by a mean 0.02 eV (1.5% of their mean size) and at most 0.08, and 12 shifts at 6 neutral ones by a mean 0.04 eV (6%) and at most 0.15, at a deep defect in silicon. A cutoff of 600 eV with harder PAW files for the light elements moved 20 shifts by a mean 0.01 eV (0.7%). Like atoms' core levels in the perfect cells differ by up to 0.04 eV, and mostly by under 0.01, so a shift of under 0.1 eV means little. Searching 61 defects again, with three times the random moves, found a lower state at 7 of their 183 stable charges (4%).", "lines": [{"line": "O 1s", "atom": "O2", "which": "the O whose bonds the defect changes most, or one of several such, which is on or near a site of its own, 2.5 Å from the nearest part of the defect", "neighbours_in_r²SCAN": "3 Sn at 2.09 to 2.12 Å", "Bader_charge_in_r²SCAN_e": -1.28, "against": "the line of O in the perfect crystal", "shift_eV": {"r²SCAN": -0.81, "HSE06": -0.82, "PBEsol": -0.79}, "agreement_between_methods": "The three methods agree on the sign. They span 0.03 eV, or 4% of their mean size.", "parts_in_r²SCAN_eV": {"initial_state": -0.99, "screening": 0.18}, "alignment_and_images_included_in_r²SCAN_eV": -0.49, "reference_sites_in_r²SCAN": [{"neighbours": "4 Sn at 2.23 Å", "Bader_charge_e": -1.32}]}, {"line": "Sn 3d", "atom": "Sn5", "which": "of the Sn at and around the defect, the one with the largest initial-state shift, which is on or near a site of its own, 3.5 Å from the nearest part of the defect", "neighbours_in_r²SCAN": "4 O at 2.12 to 2.33 Å", "Bader_charge_in_r²SCAN_e": 1.32, "against": "the line of Sn in the perfect crystal", "shift_eV": {"r²SCAN": -0.64, "HSE06": -0.64, "PBEsol": -0.6}, "agreement_between_methods": "The three methods agree on the sign. They span 0.04 eV, or 6% of their mean size.", "parts_in_r²SCAN_eV": {"initial_state": -0.63, "screening": -0.01}, "alignment_and_images_included_in_r²SCAN_eV": -0.48, "reference_sites_in_r²SCAN": [{"neighbours": "4 O at 2.23 Å", "Bader_charge_e": 1.32}]}], "structure_in_r²SCAN": {"shape": "A 4-fold site of Sn is empty.", "largest_force_eV_per_Å": 0.03, "triplet_above_the_closed_shell_at_this_structure_and_k_point_eV": 0.83, "nearest_and_most_shifted_atoms": {"columns": "atom, x, y and z (Å from the defect's middle), Bader charge (e), and initial-state shift (eV; O 1s and Sn 3d) from its own site in the perfect crystal, or for one of the defect's own atoms from its reference", "rows": ["O1 0.013 2.078 1.300 -1.29 -0.99", "O2 -0.009 -2.077 1.304 -1.28 -0.99", "O3 -2.117 0.026 1.270 -1.29 -0.96", "O4 2.120 -0.026 1.269 -1.28 -0.96", "Sn5 1.876 1.829 2.273 +1.32 -0.63", "Sn6 -1.873 -1.829 2.276 +1.32 -0.63", "Sn7 -1.857 1.869 2.270 +1.32 -0.62", "Sn8 1.861 -1.867 2.272 +1.32 -0.62", "Sn9 -0.021 -3.723 0.008 +1.31 -0.56", "Sn10 0.025 3.726 0.005 +1.31 -0.56", "Sn11 -1.910 -1.897 -2.622 +1.31 -0.25", "Sn12 1.906 -1.899 -2.625 +1.31 -0.23", "Sn13 1.907 1.904 -2.621 +1.31 -0.26", "Sn14 -1.908 1.903 -2.624 +1.31 -0.24", "Sn15 -3.796 0.023 0.017 +1.31 -0.55", "Sn16 3.797 -0.023 0.015 +1.31 -0.55"]}, "primitive_cell_Å": ["3.8079 0.0000 0.0000", "0.0000 3.8079 0.0000", "0.0000 0.0000 4.9387"], "supercell_matrix": [[-1, -2, 2], [2, 1, 2], [-2, 3, 0]], "nearest_image_Å": 13}, "run_times": ["r²SCAN relaxation in VASP, with core levels and a triplet's single point (119 atoms): 2,077 s on 16 vCPUs (AMD EPYC).", "r²SCAN relaxation of the perfect cell in VASP, with core levels (120 atoms): 358 s on 16 vCPUs (Intel Xeon).", "r²SCAN single point in VASP, and its Bader charges in critic2, 2 runs (119 to 120 atoms): 309 to 395 s each on 16 vCPUs (AMD EPYC).", "r²SCAN single points without a core hole and with each, in VASP, from a semilocal warm-up, 3 runs (119 to 120 atoms): 776 to 1,772 s each on 16 vCPUs (AMD EPYC, Intel Xeon).", "HSE06 single point without a core hole, in VASP, from a semilocal warm-up, 2 runs (119 to 120 atoms): 1,122 to 1,399 s each on 16 vCPUs (AMD EPYC).", "HSE06 single point with a core hole, in VASP, from a semilocal warm-up, 4 runs (119 to 120 atoms): 1,395 to 1,562 s each on 16 vCPUs (AMD EPYC, Intel Xeon).", "PBEsol single points without a core hole and with each, in VASP, from a semilocal warm-up, 3 runs (119 to 120 atoms): 269 to 392 s each on 16 vCPUs (AMD EPYC, Intel Xeon).", "PBEsol single point without a core hole, in VASP, from a semilocal warm-up (120 atoms): 191 s on 16 vCPUs (AMD EPYC)."]}